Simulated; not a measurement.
{"series": "XPS lines: 2 N in place of 2 O beside it at the O vacancy of amorphous InGaZnO₄ in a stack of amorphous SiO₂ on amorphous InGaZnO₄ (model 2), by its depth at interface 1, amorphous InGaZnO₄ under amorphous SiO₂", "what_changes": "its depth, and with it the local bonds and strain, which differ from site to site. The atom with the hole differs too, as each member says", "about": "These values are gathered from the members' own records, and the series may have further members that aren't given here. A pair of members is compared in the methods that have both. The methods disagree on it if two put it in opposite orders, each by more than any stated margin, and it's otherwise too close to tell if one is within that margin. Signs are counted likewise. A percentage is null where the mean size is within the margin. Agreement between methods doesn't show that they're right.", "quantities": [{"quantity": "the change that the defect makes in an atom's In 3d binding energy, in eV, with the defect in charge 0", "methods_and_checks": ["XPS binding energies by ΔSCF in VASP 6.6.1, with plane waves to 420 eV and PAW potentials, in the screened hybrid HSE06, the meta-GGA r²SCAN and the GGA PBEsol, each self-consistent. A binding energy is the total energy with one core electron taken from one atom, less the ground state's, with the atoms held. The valence electrons relax about the hole. The hole is spherical and has no spin, and the other core electrons are frozen, so there are no multiplets, spin–orbit splittings, satellites or widths. The structures were relaxed beforehand in our DFT code's HSE06. The runs have the one k-point (¼, ¼, ¼). The electron leaves the cell, and the hole's periodic images are removed by this study's own solution of Komsa and Pasquarello's model, with the layers' calculated optical permittivities. That leaves a lone hole at its nearest interface, with the thick layer on each side going on for ever, and with any layer of under 8.5 Å between them as it is. No layer has free carriers. The defect has the lowest form that a search found near its site, from starts that were built by rule or proposed by learned potentials. It's named as it was built, and its bonds show what it became. Only a few of the added and near atoms have a hole. Most near ones were picked for a bond to an added atom or for the largest change of their potential in our DFT code, so they aren't typical. Each charge has the spin that a search for lower electronic states found in our DFT code, and keeps it with the hole. Of the charges that stayed at the defect, those given are up to three that HSE06 has lowest as the Fermi level crosses the upper half of the gap of amorphous InGaZnO₄, with the one at its top, and the neutral one of a bare O vacancy. None under −4 was tried, and those over +4 only for some impurities and added protons. The defect's own images are removed by that model too, with static permittivities, and its cell is lined up with the clean stack at the far atoms. Each binding energy is calculated as a difference from the same line in a gas. A shift uses no measured value. The valence edge of amorphous InGaZnO₄ is its bulk's, at the layer's middle in the clean stack, in each functional's own bands, and a crystal's includes spin–orbit coupling. Its distance from this cell's last filled level is our DFT code's, with r²SCAN's for PBEsol. A measurement from the Fermi level is higher by that level's height over the edge. Against measurements, this study's HSE06 values (r²SCAN's at metals) were off on average by 0.32 eV (28.4%) in 55 shifts of atoms at interfaces or defects (with the right sign in 50 of the 51 of 0.3 eV or more), 0.33 eV (12.1%) in 16 shifts between layers (with the right sign in 16 of the 16 of 0.3 eV or more) and 0.42 eV (42% of a typical shift of 1 eV) in 38 lines counted from another element's or from a metal's Fermi level. Our marks are 25% with nine right signs in ten for each of the first two groups, and 0.5 eV for the third. By those, the first misses. Without GeO₂'s values, whose miss led us to change Ge's PAW file, the first group was 0.29 eV (26.6%) off, and the first misses. 49 more measured values have no calculated one. A measured peak's assignment to a bonding is itself often inferred, and some were measured on another shell, as Ga's and Ge's 3d. Of the shifts in the first two groups, In's 2 were 0.20 eV (41%) off, too small. As a test of the frozen core, HSE06's shifts between gas molecules were set against all-electron ΔSCF in PySCF: In 3d was, in one shift, within 0.01 eV (1%). Each value is one atom's, in one small model, and atoms of one bonding differ by a few tenths of an eV in a glass. The core is frozen but for the hole."], "members": [{"member": "a vacancy of O, with 2 N in place of 2 O beside it (built at O76, O77 and O233), 1.3 Å into the amorphous InGaZnO₄ from interface 1: In24, bonded to the added N, with bonds to four O and one N", "note": "With the defect in charge 0, O134 lies 1.5 Å from its own site in the clean stack; N246 lies 1.8 Å from the site of O77, on which it was put; 7 bonds beyond the defect's own atoms have formed or broken, so the changes include a rearrangement of the stack."}, {"member": "a vacancy of O, with 2 N in place of 2 O beside it (built at O106, O202 and O127), 2.6 Å into the amorphous InGaZnO₄ from interface 1: In33, bonded to the added N, with bonds to four O and one N", "note": "With the defect in charge 0, a neighbouring N has moved into the vacant site; N247 lies 3.7 Å from the site of O127, on which it was put; 15 bonds beyond the defect's own atoms have formed or broken, so the changes include a rearrangement of the stack."}]}, {"quantity": "the added atom's N 1s binding energy from the valence edge of amorphous InGaZnO₄, in eV, with the defect in charge 0", "methods_and_checks": ["XPS binding energies by ΔSCF in VASP 6.6.1, with plane waves to 420 eV and PAW potentials, in the screened hybrid HSE06, the meta-GGA r²SCAN and the GGA PBEsol, each self-consistent. A binding energy is the total energy with one core electron taken from one atom, less the ground state's, with the atoms held. The valence electrons relax about the hole. The hole is spherical and has no spin, and the other core electrons are frozen, so there are no multiplets, spin–orbit splittings, satellites or widths. The structures were relaxed beforehand in our DFT code's HSE06. The runs have the one k-point (¼, ¼, ¼). The electron leaves the cell, and the hole's periodic images are removed by this study's own solution of Komsa and Pasquarello's model, with the layers' calculated optical permittivities. That leaves a lone hole at its nearest interface, with the thick layer on each side going on for ever, and with any layer of under 8.5 Å between them as it is. No layer has free carriers. The defect has the lowest form that a search found near its site, from starts that were built by rule or proposed by learned potentials. It's named as it was built, and its bonds show what it became. Only a few of the added and near atoms have a hole. Most near ones were picked for a bond to an added atom or for the largest change of their potential in our DFT code, so they aren't typical. Each charge has the spin that a search for lower electronic states found in our DFT code, and keeps it with the hole. Of the charges that stayed at the defect, those given are up to three that HSE06 has lowest as the Fermi level crosses the upper half of the gap of amorphous InGaZnO₄, with the one at its top, and the neutral one of a bare O vacancy. None under −4 was tried, and those over +4 only for some impurities and added protons. The defect's own images are removed by that model too, with static permittivities, and its cell is lined up with the clean stack at the far atoms. Each binding energy is calculated as a difference from the same line in a gas, and put on an absolute scale by the measured N 1s at 405.56 eV in NH₃ (as given in Huang, J. Chem. Theory Comput., 20, 7990, 2024). A shift uses no measured value. The valence edge of amorphous InGaZnO₄ is its bulk's, at the layer's middle in the clean stack, in each functional's own bands, and a crystal's includes spin–orbit coupling. Its distance from this cell's last filled level is our DFT code's, with r²SCAN's for PBEsol. A measurement from the Fermi level is higher by that level's height over the edge. Against measurements, this study's HSE06 values (r²SCAN's at metals) were off on average by 0.32 eV (28.4%) in 55 shifts of atoms at interfaces or defects (with the right sign in 50 of the 51 of 0.3 eV or more), 0.33 eV (12.1%) in 16 shifts between layers (with the right sign in 16 of the 16 of 0.3 eV or more) and 0.42 eV (42% of a typical shift of 1 eV) in 38 lines counted from another element's or from a metal's Fermi level. Our marks are 25% with nine right signs in ten for each of the first two groups, and 0.5 eV for the third. By those, the first misses. Without GeO₂'s values, whose miss led us to change Ge's PAW file, the first group was 0.29 eV (26.6%) off, and the first misses. 49 more measured values have no calculated one. A measured peak's assignment to a bonding is itself often inferred, and some were measured on another shell, as Ga's and Ge's 3d. As a test of the frozen core, HSE06's shifts between gas molecules were set against all-electron ΔSCF in PySCF: N 1s was, on average over 5 shifts, 0.07 eV (2%) off. Each value is one atom's, in one small model, and atoms of one bonding differ by a few tenths of an eV in a glass. The core is frozen but for the hole."], "members": [{"member": "a vacancy of O, with 2 N in place of 2 O beside it (built at O76, O77 and O233), 1.3 Å into the amorphous InGaZnO₄ from interface 1: N246, added, with bonds to two Zn, one Ga and one In", "note": "With the defect in charge 0, O134 lies 1.5 Å from its own site in the clean stack; N246 lies 1.8 Å from the site of O77, on which it was put; 7 bonds beyond the defect's own atoms have formed or broken, so the changes include a rearrangement of the stack."}, {"member": "a vacancy of O, with 2 N in place of 2 O beside it (built at O76, O77 and O233), 1.3 Å into the amorphous InGaZnO₄ from interface 1: N247, added, with bonds to one In, one Si and one Zn", "note": "With the defect in charge 0, O134 lies 1.5 Å from its own site in the clean stack; N246 lies 1.8 Å from the site of O77, on which it was put; 7 bonds beyond the defect's own atoms have formed or broken, so the changes include a rearrangement of the stack."}, {"member": "a vacancy of O, with 2 N in place of 2 O beside it (built at O106, O202 and O127), 2.6 Å into the amorphous InGaZnO₄ from interface 1: N247, added, with bonds to two In, one Ga and one Zn", "note": "With the defect in charge 0, a neighbouring N has moved into the vacant site; N247 lies 3.7 Å from the site of O127, on which it was put; 15 bonds beyond the defect's own atoms have formed or broken, so the changes include a rearrangement of the stack."}]}, {"quantity": "the change that the defect makes in an atom's O 1s binding energy, in eV, with the defect in charge 0", "methods_and_checks": ["XPS binding energies by ΔSCF in VASP 6.6.1, with plane waves to 420 eV and PAW potentials, in the screened hybrid HSE06, the meta-GGA r²SCAN and the GGA PBEsol, each self-consistent. A binding energy is the total energy with one core electron taken from one atom, less the ground state's, with the atoms held. The valence electrons relax about the hole. The hole is spherical and has no spin, and the other core electrons are frozen, so there are no multiplets, spin–orbit splittings, satellites or widths. The structures were relaxed beforehand in our DFT code's HSE06. The runs have the one k-point (¼, ¼, ¼). The electron leaves the cell, and the hole's periodic images are removed by this study's own solution of Komsa and Pasquarello's model, with the layers' calculated optical permittivities. That leaves a lone hole at its nearest interface, with the thick layer on each side going on for ever, and with any layer of under 8.5 Å between them as it is. No layer has free carriers. The defect has the lowest form that a search found near its site, from starts that were built by rule or proposed by learned potentials. It's named as it was built, and its bonds show what it became. Only a few of the added and near atoms have a hole. Most near ones were picked for a bond to an added atom or for the largest change of their potential in our DFT code, so they aren't typical. Each charge has the spin that a search for lower electronic states found in our DFT code, and keeps it with the hole. Of the charges that stayed at the defect, those given are up to three that HSE06 has lowest as the Fermi level crosses the upper half of the gap of amorphous InGaZnO₄, with the one at its top, and the neutral one of a bare O vacancy. None under −4 was tried, and those over +4 only for some impurities and added protons. The defect's own images are removed by that model too, with static permittivities, and its cell is lined up with the clean stack at the far atoms. Each binding energy is calculated as a difference from the same line in a gas, and put on an absolute scale by the measured O 1s at 539.9 eV in H₂O (as given in Huang, J. Chem. Theory Comput., 20, 7990, 2024). A shift uses no measured value. The valence edge of amorphous InGaZnO₄ is its bulk's, at the layer's middle in the clean stack, in each functional's own bands, and a crystal's includes spin–orbit coupling. Its distance from this cell's last filled level is our DFT code's, with r²SCAN's for PBEsol. A measurement from the Fermi level is higher by that level's height over the edge. Against measurements, this study's HSE06 values (r²SCAN's at metals) were off on average by 0.32 eV (28.4%) in 55 shifts of atoms at interfaces or defects (with the right sign in 50 of the 51 of 0.3 eV or more), 0.33 eV (12.1%) in 16 shifts between layers (with the right sign in 16 of the 16 of 0.3 eV or more) and 0.42 eV (42% of a typical shift of 1 eV) in 38 lines counted from another element's or from a metal's Fermi level. Our marks are 25% with nine right signs in ten for each of the first two groups, and 0.5 eV for the third. By those, the first misses. Without GeO₂'s values, whose miss led us to change Ge's PAW file, the first group was 0.29 eV (26.6%) off, and the first misses. 49 more measured values have no calculated one. A measured peak's assignment to a bonding is itself often inferred, and some were measured on another shell, as Ga's and Ge's 3d. Of the shifts in the first two groups, O's 12 were 0.50 eV (32.1%) off. As a test of the frozen core, HSE06's shifts between gas molecules were set against all-electron ΔSCF in PySCF: O 1s was, on average over 15 shifts, 0.02 eV (1%) off. Each value is one atom's, in one small model, and atoms of one bonding differ by a few tenths of an eV in a glass. The core is frozen but for the hole."], "members": [{"member": "a vacancy of O, with 2 N in place of 2 O beside it (built at O76, O77 and O233), 1.3 Å into the amorphous InGaZnO₄ from interface 1: O134, 4.0 Å from the defect's centre, with bonds to one In and one Si", "note": "With the defect in charge 0, O134 lies 1.5 Å from its own site in the clean stack; N246 lies 1.8 Å from the site of O77, on which it was put; 7 bonds beyond the defect's own atoms have formed or broken, so the changes include a rearrangement of the stack.", "PBEsol": 0.4}, {"member": "a vacancy of O, with 2 N in place of 2 O beside it (built at O106, O202 and O127), 2.6 Å into the amorphous InGaZnO₄ from interface 1: O126, 2.5 Å from the defect's centre, with bonds to two Ga, one In and one Zn", "note": "With the defect in charge 0, a neighbouring N has moved into the vacant site; N247 lies 3.7 Å from the site of O127, on which it was put; 15 bonds beyond the defect's own atoms have formed or broken, so the changes include a rearrangement of the stack."}]}]}